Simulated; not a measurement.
{"formula": "VF4", "space_group": "I4/mmm", "property": "one free layer's structure and bands, and the energy to peel it off the crystal", "method": {"name": "r²SCAN+U+rVV10 (U = 1 eV on V), with HSE06 for the gap that is marked so", "program": "dft", "known_error": "Layers with moments or a Hubbard U are all but untested against measurement, and in our tests of r²SCAN+rVV10 on others its exfoliation energies lay within the wide scatter of measurements for three crystals and 35% under the one measurement for a fourth, the gaps of 11 monolayers were on average a fifth narrower than tunnelling spectra give on a substrate (which itself narrows them), and the ionisation energies of three dichalcogenides were within 0.15 eV of the usual values on a substrate, so that with the narrow gaps their affinities came out 0.4 to 0.6 eV too large, while wide-gap BN's ionisation energy was 1.5 eV too small. Those tests were all without HSE06."}, "notes": ["The gap is called direct or indirect in the zone of the layer's magnetic cell.", "The layer's gap and levels depend on the Hubbard U, and on the program: in our tests on three such layers, two programs' gaps differed by 0.03 to 0.5 eV.", "The layer's values leave out spin–orbit coupling.", "The free layer keeps the order of spins that it has within the crystal, and no other was tried.", "The shortest contact between the crystal's layers is F–F.", "The layer was relaxed with about 14 Å of vacuum between its images, keeping its symmetry, and wasn't tested for distortions or unstable vibrations. Its cell is converged to about 0.3% by its stress, with any steps made between relaxations in fixed cells.", "The space group and the ground state are the bulk crystal's, as are the sizes of the errors in the later notes, though their warnings about the method hold for the layer too.", "The remaining notes are on the crystal's structure and ground state.", "In our tests on five chlorides and bromides, the gap in r²SCAN with a U was up to 1.5 eV too narrow. We have tested no fluoride, whose gap may be several eV too narrow.", "r²SCAN+U+rVV10 can choose the wrong magnetic order, or give one to a crystal that really has none.", "A U can give moments to a compound with one d electron that really has none, as it does the metal SrVO₃, and VO₂, whose ions really pair."], "caution": "Some of these results are doubtful; see the notes after them.", "values": {"exfoliation_energy_meV_per_Å2": 20.8, "exfoliation_energy_meV_per_atom": 61, "layer_band_gap_eV": 2.07, "layer_gap_is_direct": null, "layer_least_direct_gap_eV": 2.07, "layer_least_direct_gap_at": "M", "layer_band_gap_hse06_eV": 3.97, "layer_ionisation_energy_eV": 8.85, "layer_electron_affinity_eV": 6.79, "layer_magnetic_order": "antiferromagnetic", "layer_thickness_between_outermost_nuclei_Å": 3.45, "layer_strain_when_freed_percent": 0.0, "layer_spacing_in_the_crystal_Å": 3.98, "shortest_contact_between_layers_Å": 2.76}, "structure": {"free_layer": {"layer_group_in_its_standard_setting": "p4/mmm", "cell": {"a": 5.423, "b": 5.423, "gamma": 90.0}, "columns": ["element", "x", "y", "height_Å", "moment_within_its_sphere_μB"], "atoms": [["V", 0.0, 0.0, 0.0, -0.76], ["V", 0.5, 0.5, 0.0, 0.76], ["F", 0.0, 0.0, -1.726, 0.04], ["F", 0.5, 0.5, -1.726, -0.04], ["F", 0.25, 0.25, 0.0, 0.0], ["F", 0.25, 0.75, 0.0, 0.0], ["F", 0.75, 0.25, 0.0, 0.0], ["F", 0.75, 0.75, 0.0, 0.0], ["F", 0.0, 0.0, 1.726, 0.04], ["F", 0.5, 0.5, 1.726, -0.04]], "relaxed_in": "r²SCAN+U+rVV10 (U = 1 eV on V)"}, "bulk_crystal": {"cell": {"a": 3.835, "c": 7.966}, "sites": [["V", "2a", 0, 0, 0], ["F", "4c", 0, 0.5, 0], ["F", "4e", 0, 0, 0.2174]], "relaxed_in": "r²SCAN+U+rVV10 (U = 1 eV on V)", "starting_structure": "a calculated one from the Open Quantum Materials Database"}}, "ground_state": {"method": "r²SCAN+U+rVV10", "program": "dft", "energy_above_hull_meV_per_atom": 0, "magnetic_order": "antiferromagnetic"}, "notes_on_the_results": {"notes": ["The layer's gap comes out indirect, with its valence top at M and its conduction bottom at Γ, but by under 0.1 eV, too little for the method to settle.", "In HSE06, by the DFT code, at the same positions and without spin–orbit coupling, the layer's gap is 3.97 eV. The crystal's gap in HSE06 is 3.85 eV.", "The cell given is the layer's magnetic one, with 2 times the area of its chemical cell.", "Its electrons with a Hubbard U keep the orbitals that they fill in the crystal."]}, "run_times": {"this_property": ["r²SCAN+U+rVV10 single point, 3 runs (10 atoms, spin-polarised): from 18 s (175 k-points) to 31 s (25 k-points, cell with vacuum) on 4 vCPUs (AMD EPYC), summing to 77 s.", "r²SCAN+U+rVV10 single point (10 atoms, 175 k-points, spin-polarised): 9 s on 16 vCPUs (AMD EPYC).", "r²SCAN+U+rVV10 relaxation in a fixed cell, 3 runs (10 atoms, 25 k-points, spin-polarised, cell with vacuum, 4 steps): 13 to 20 s each on 16 vCPUs (AMD EPYC), summing to 50 s.", "r²SCAN+U+rVV10 single point with band energies, 3 runs (10 atoms, 25 k-points, spin-polarised, cell with vacuum): from 17 s (bands at 16 k-points) to 23 s (bands at 45 k-points) on 16 vCPUs (AMD EPYC), summing to 59 s.", "HSE06 single point with band energies, 2 runs (10 atoms, spin-polarised): 16 s (64 k-points, bands at 2 k-points) and 20 s (18 k-points, bands at 3 k-points) on 16 vCPUs (AMD EPYC).", "Together these used 46 vCPU-minutes."]}}